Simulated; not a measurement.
{"formula": "ScNi4As2", "space_group": "P4_2/mnm", "property": "shifts of the vibrations at Γ with pressure", "method": {"name": "harmonic modes at Γ, from force constants by perturbation theory in r²SCAN, in cells with 2% less and more volume, with the shape and atoms relaxed", "program": "The DFT code, with our own scripts for the modes and their slopes", "known_error": "In our only test on a metal, Sb, the slope was nearly twice the measured one, while in 14 insulators without moments, half of 62 measured slopes, all under 10 cm⁻¹ per GPa, were met within 0.4."}, "notes": ["A Grüneisen parameter is −d ln ν/d ln V, and a slope is that times the frequency over the bulk modulus, both at zero pressure and 0 K.", "In our tests, two codes' Grüneisen parameters differed by up to 0.15 for lines above 170 cm⁻¹, and mostly by up to 0.4 for those from 90 to 150, and none under 90 was compared. For a line near 90 cm⁻¹ that pressure softens fast, they were −5.9 and −4.4.", "In our tests on 20 non-magnetic metals in r²SCAN, 1.5 times the k-points along each axis changed the highest line's Grüneisen parameter by 3% or less in 18, and by 10 and 14% in the other two.", "The k-points can move a metal's low modes far: in our tests a denser mesh raised one by half in one metal, and made a large imaginary one real in another."], "caution": "Some of these results are doubtful; see the notes after them.", "values": {"highest_mode_slope_cm-1_per_GPa": 3.9, "highest_mode_gruneisen_parameter": 2.19, "least_gruneisen_parameter_of_modes_from_50_cm-1": 1.0, "modes": [{"frequency_cm-1": 105, "symmetry": "B1g", "allowed_in": "Raman", "gruneisen_parameter": 1.7, "slope_cm-1_per_GPa": 1.1, "kinetic_energy_and_motion": "As 55%, Ni 45%"}, {"frequency_cm-1": 107, "symmetry": "A1g", "allowed_in": "Raman", "gruneisen_parameter": 2.0, "slope_cm-1_per_GPa": 1.3, "kinetic_energy_and_motion": "Ni 59%, As 41%"}, {"frequency_cm-1": 112, "symmetry": "Eu", "allowed_in": "infrared", "gruneisen_parameter": 1.0, "slope_cm-1_per_GPa": 0.7, "kinetic_energy_and_motion": "Ni 43%, As 36%, Sc 21%"}, {"frequency_cm-1": 122, "symmetry": "Eg", "allowed_in": "Raman", "gruneisen_parameter": 1.8, "slope_cm-1_per_GPa": 1.3, "kinetic_energy_and_motion": "Ni 54%, As 46%"}, {"frequency_cm-1": 128, "symmetry": "A1u", "allowed_in": "neither Raman nor infrared", "gruneisen_parameter": 2.8, "slope_cm-1_per_GPa": 2.1, "kinetic_energy_and_motion": "Ni 100%"}, {"frequency_cm-1": 135, "symmetry": "A2g", "allowed_in": "neither Raman nor infrared", "gruneisen_parameter": 1.8, "slope_cm-1_per_GPa": 1.5, "kinetic_energy_and_motion": "Ni 92%"}, {"frequency_cm-1": 136, "symmetry": "B1u", "allowed_in": "neither Raman nor infrared", "gruneisen_parameter": 1.9, "slope_cm-1_per_GPa": 1.5, "kinetic_energy_and_motion": "As 44%, Sc 31%, Ni 24%"}, {"frequency_cm-1": 138, "symmetry": "B2g", "allowed_in": "Raman", "gruneisen_parameter": 1.7, "slope_cm-1_per_GPa": 1.4, "kinetic_energy_and_motion": "As 51%, Ni 49%"}, {"frequency_cm-1": 140, "symmetry": "Eu", "allowed_in": "infrared", "gruneisen_parameter": 2.2, "slope_cm-1_per_GPa": 1.8, "kinetic_energy_and_motion": "Ni 80%"}, {"frequency_cm-1": 156, "symmetry": "B1g", "allowed_in": "Raman", "gruneisen_parameter": 2.4, "slope_cm-1_per_GPa": 2.2, "kinetic_energy_and_motion": "Ni 100%"}, {"frequency_cm-1": 168, "symmetry": "A2u", "allowed_in": "infrared", "gruneisen_parameter": 2.6, "slope_cm-1_per_GPa": 2.6, "kinetic_energy_and_motion": "Sc 88%"}, {"frequency_cm-1": 169, "symmetry": "B1u", "allowed_in": "neither Raman nor infrared", "gruneisen_parameter": 2.5, "slope_cm-1_per_GPa": 2.5, "kinetic_energy_and_motion": "Sc 65%, Ni 25%"}, {"frequency_cm-1": 182, "symmetry": "Eu", "allowed_in": "infrared", "gruneisen_parameter": 2.63, "slope_cm-1_per_GPa": 2.9, "kinetic_energy_and_motion": "Sc 60%, Ni 39%"}, {"frequency_cm-1": 184, "symmetry": "A1g", "allowed_in": "Raman", "gruneisen_parameter": 1.8, "slope_cm-1_per_GPa": 2.0, "kinetic_energy_and_motion": "As 54%, Ni 46%"}, {"frequency_cm-1": 190, "symmetry": "Eg", "allowed_in": "Raman", "gruneisen_parameter": 2.34, "slope_cm-1_per_GPa": 2.6, "kinetic_energy_and_motion": "Ni 100%"}, {"frequency_cm-1": 193, "symmetry": "Eu", "allowed_in": "infrared", "gruneisen_parameter": 2.19, "slope_cm-1_per_GPa": 2.5, "kinetic_energy_and_motion": "Sc 47%, Ni 42%"}, {"frequency_cm-1": 207, "symmetry": "B2g", "allowed_in": "Raman", "gruneisen_parameter": 1.99, "slope_cm-1_per_GPa": 2.5, "kinetic_energy_and_motion": "Ni 51%, As 49%"}, {"frequency_cm-1": 213, "symmetry": "Eu", "allowed_in": "infrared", "gruneisen_parameter": 2.22, "slope_cm-1_per_GPa": 2.8, "kinetic_energy_and_motion": "Ni 75%"}, {"frequency_cm-1": 216, "symmetry": "A2g", "allowed_in": "neither Raman nor infrared", "gruneisen_parameter": 2.58, "slope_cm-1_per_GPa": 3.3, "kinetic_energy_and_motion": "Ni 98%"}, {"frequency_cm-1": 224, "symmetry": "B2u", "allowed_in": "neither Raman nor infrared", "gruneisen_parameter": 2.51, "slope_cm-1_per_GPa": 3.4, "kinetic_energy_and_motion": "Ni 100%"}, {"frequency_cm-1": 244, "symmetry": "Eu", "allowed_in": "infrared", "gruneisen_parameter": 2.01, "slope_cm-1_per_GPa": 2.9, "kinetic_energy_and_motion": "As 49%, Sc 41%"}, {"frequency_cm-1": 248, "symmetry": "A2g", "allowed_in": "neither Raman nor infrared", "gruneisen_parameter": 1.88, "slope_cm-1_per_GPa": 2.8, "kinetic_energy_and_motion": "As 90%; stretches Ni–As"}, {"frequency_cm-1": 264, "symmetry": "B2g", "allowed_in": "Raman", "gruneisen_parameter": 2.31, "slope_cm-1_per_GPa": 3.6, "kinetic_energy_and_motion": "Ni 100%"}, {"frequency_cm-1": 273, "symmetry": "A2u", "allowed_in": "infrared", "gruneisen_parameter": 1.99, "slope_cm-1_per_GPa": 3.2, "kinetic_energy_and_motion": "As 64%, Ni 34%; stretches Ni–As"}, {"frequency_cm-1": 273, "symmetry": "A1g", "allowed_in": "Raman", "gruneisen_parameter": 2.46, "slope_cm-1_per_GPa": 4.0, "kinetic_energy_and_motion": "Ni 95%"}, {"frequency_cm-1": 281, "symmetry": "Eu", "allowed_in": "infrared", "gruneisen_parameter": 2.05, "slope_cm-1_per_GPa": 3.4, "kinetic_energy_and_motion": "Ni 55%, As 45%; stretches Ni–As"}, {"frequency_cm-1": 282, "symmetry": "Eg", "allowed_in": "Raman", "gruneisen_parameter": 2.08, "slope_cm-1_per_GPa": 3.5, "kinetic_energy_and_motion": "As 54%, Ni 46%; stretches Ni–As"}, {"frequency_cm-1": 294, "symmetry": "B1g", "allowed_in": "Raman", "gruneisen_parameter": 2.05, "slope_cm-1_per_GPa": 3.6, "kinetic_energy_and_motion": "Ni 55%, As 45%; stretches Ni–As"}, {"frequency_cm-1": 300, "symmetry": "B1u", "allowed_in": "neither Raman nor infrared", "gruneisen_parameter": 2.19, "slope_cm-1_per_GPa": 3.9, "kinetic_energy_and_motion": "Ni 51%, As 46%; stretches Ni–As"}], "bulk_modulus_GPa": 168, "percent_change_of_axes_for_1_percent_of_volume": {"a": 0.39, "c": 0.23}}, "structure": {"cell": {"a": 7.046, "c": 3.71}, "sites": [["Sc", "2a", 0, 0, 0], ["Ni", "8i", 0.1551, 0.589, 0], ["As", "4f", 0.2827, 0.2827, 0]], "relaxed_in": "r²SCAN", "starting_structure": "a calculated one from the Materials Project"}, "ground_state": {"method": "r²SCAN", "program": "dft", "energy_above_hull_meV_per_atom": 0, "magnetic_order": "none"}, "notes_on_the_results": {"notes": ["If it's really a metal, free electrons largely hide the infrared lines.", "A separate calculation of its harmonic spectrum, by frozen waves, found no imaginary mode at its own wavevectors."]}, "run_times": {"this_property": ["r²SCAN relaxation in a fixed cell, 5 runs (14 atoms, 450 k-points): from 13 s (2 steps) to 23 s (4 steps) on 16 vCPUs, summing to 90 s.", "r²SCAN DFPT Γ-point phonons with their ground state, 3 runs (14 atoms, 450 k-points): 34 to 39 min each on 16 vCPUs (AMD EPYC), summing to 1.8 h.", "Together these used 29 vCPU-hours."]}}